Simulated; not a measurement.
{"formula": "RbLiPtCl6", "space_group": "P312", "property": "effective masses", "method": {"name": "r²SCAN+rVV10 without spin–orbit coupling or phonons, as the bare bands' conductivity masses, averaged over each edge's carriers at 300 K", "program": "The DFT code and BoltzTraP2 26.3.1"}, "notes": ["A carrier's mass is the harmonic mean over directions.", "The distance to the next band is the least at one k-point, among the states within 0.1 eV of the edge.", "Spin–orbit coupling on its heavy atoms can change the masses markedly.", "Coordinates of k are in the reciprocal axes of the conventional cell.", "The remaining notes are on the crystal's structure and ground state.", "In our tests on compounds of Rh, Ir, Pd, Pt or Au with oxygen or a halogen, the gap in r²SCAN+rVV10 was typically 30 to 50% narrower than HSE06's, which may itself be too wide.", "With spin–orbit coupling a gap in r²SCAN+rVV10 is usually too narrow, so it needn't be nearer the real one than the gap without."], "caution": "Some of these results are doubtful; see the notes after them.", "structure": {"cell": {"a": 6.282, "c": 7.282}, "sites": [["Rb", "1a", 0, 0, 0], ["Li", "1d", "1/3", "2/3", 0.5], ["Pt", "1f", "2/3", "1/3", 0.5], ["Cl", "6l", 0.3725, 0.0227, 0.3151]], "relaxed_in": "r²SCAN+rVV10", "starting_structure": "a calculated one from the Alexandria database"}, "values": {"electron_mass_mₑ": 8.2, "electron_masses_by_direction_mₑ": {"in the ab plane": 8.8, "along c": 7.3}, "electron_density_of_states_mass_mₑ": 13, "effective_density_of_conduction_states_at_300_K_per_cm3": 1.2e+21, "conduction_bottom_at": "near k = (0.33, 0.33, 0.13)", "distance_to_the_next_conduction_band_eV": 0.02, "hole_mass_mₑ": 8.3, "hole_masses_by_direction_mₑ": {"in the ab plane": 8.7, "along c": 7.5}, "hole_density_of_states_mass_mₑ": 13, "effective_density_of_valence_states_at_300_K_per_cm3": 1.1e+21, "valence_top_at": "M", "distance_to_the_next_valence_band_eV": 0.01}, "ground_state": {"method": "r²SCAN+rVV10", "program": "dft", "energy_above_hull_meV_per_atom": 74, "magnetic_order": "none"}, "notes_on_the_results": {"notes": ["The valence band comes within 0.02 eV of its top at a point near k = (0.33, 0.33, 0.13) too."], "on_the_method": {"known_error": "We have no test on bands as narrow as its electrons' and holes', whose masses depend strongly on the functional, and whose real carriers often hop as small polarons."}}, "run_times": {"this_property": ["r²SCAN+rVV10 single point with band energies, 2 runs (9 atoms, 4×4×4 k-mesh): 14 s (bands at 2 k-points) and 25 s (bands at 40 k-points) on 4 vCPUs (Intel Xeon).", "r²SCAN+rVV10 single point with band energies, 3 runs (9 atoms, 4×4×4 k-mesh): from 10 s (bands at 169 k-points) to 20 s (bands at 320 k-points) on 16 vCPUs (Intel Xeon), summing to 48 s.", "BoltzTraP2, band interpolation and Boltzmann transport (9 atoms, 6 bands, 173 irreducible k-points): 5 s on 4 vCPUs (AMD EPYC).", "Together these used 16 vCPU-minutes."]}}